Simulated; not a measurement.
{"formula": "SrGa4O7", "space_group": "C2/c", "property": "spin–orbit splittings at the band edges", "method": {"name": "r²SCAN with spin–orbit coupling", "program": "dft", "known_error": "In our tests on 11 semiconductors with no atom heavier than tellurium, r²SCAN's split-off energies were typically 5% under the measured ones (in Carrier and Wei, arXiv:cond-mat/0403409), while its gaps are usually too narrow, and its spin splittings have had only one test against measurement (Sakano et al., arXiv:1205.3005)."}, "notes": ["The bands, and so the gap, were made self-consistent with spin–orbit coupling, with no atom moved.", "The crystal has an inversion, which with time reversal keeps every level twofold, so no band's spins are split.", "The remaining notes are on the crystal's structure and ground state.", "The gap in r²SCAN is typically 20 to 30% too narrow, by our tests."], "structure": {"cell": {"a": 13.488, "b": 9.214, "c": 5.712, "beta": 105.81}, "sites": [["Sr", "4e", 0, 0.1869, 0.25], ["Ga", "8f", 0.1195, 0.4396, 0.7595], ["Ga", "8f", 0.1684, 0.0881, 0.7971], ["O", "4e", 0, 0.4651, 0.25], ["O", "8f", 0.1163, 0.0456, 0.053], ["O", "8f", 0.1205, 0.2576, 0.6466], ["O", "8f", 0.1887, 0.4375, 0.0946]], "relaxed_in": "r²SCAN", "starting_structure": "a measured one from the Crystallography Open Database"}, "values": {"r²SCAN_gap_without_the_coupling_eV": 3.21, "r²SCAN_gap_with_the_coupling_eV": 3.21, "valence_top_at": "Γ", "conduction_bottom_at": "Γ", "valence_spin_splitting_meV": 0, "valence_spin_splitting_coefficient_α_eV_Å": 0, "conduction_spin_splitting_meV": 0, "conduction_spin_splitting_coefficient_α_eV_Å": 0}, "ground_state": {"method": "r²SCAN", "program": "dft", "energy_above_hull_meV_per_atom": 4, "magnetic_order": "none"}, "notes_on_the_results": {"notes": ["Without the coupling, neither edge is a threefold level that lies clear of the other bands, so no split-off energy is given."]}, "run_times": {"this_property": ["r²SCAN+SOC single point with band energies (24 atoms, 32 k-points, with a search for the band edges): 13 min on 16 vCPUs (Intel Xeon)."]}}